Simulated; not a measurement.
{"material": "amorphous SiO₂/largely crystalline HfO₂ with an oxide layer of 75% Lu and 25% Ba", "family": "dipole layers between amorphous silica and largely crystalline hafnia", "design": {"dopant": "Lu", "codopant": "Ba", "share": 25}, "added_cations_1e14_per_cm2": {"Ba": 1.81, "Lu": 5.44}, "method": "Learned potentials made this structure. NEP89 quenched the two films, and PET-MAD relaxed them, and then, with every mass set to 25 u, melted the middle of the stack at 5000 K, held it at 3200 K for 4.5 ps, cooled it to 1400 K in 9 ps and then to 100 K, and relaxed it. r²SCAN at 500 eV (PAW, Γ point, dipole correction) then relaxed it for up to 12 steps, towards 0.12 eV/Å. Atoms tagged 0 stayed where the potentials put them, and those tagged 2 moved as one body. The undoped stacks' and crystalline oxides' values were calculated beforehand in the DFT code, with the same PAW files. A threshold shift is the vacuum step of a blank, which is the same stack with a layer of HfO₂, less this stack's.", "check_against_measurements": "This method missed its check: for six elements, differences between mean shifts were 0.32 V off, where 0.25 was allowed and predicting no change gives 0.44. That supports a large change's direction, and not its size. The other quantities are unchecked. No measured shift was compared for Ba. No measured shift was compared for Lu.", "limits": "There is no silicon channel, gate metal or fixed charge, and the layer was put at the interface by hand. The potentials have no explicit long-range electrostatics. PET-MAD's energies favour large dipoles more than r²SCAN's do, so it probably exaggerates differences between layers. The slab's free faces can set its gap. The melt's height is fixed by an assumed volume for each oxide, which the added thickness mostly repeats.", "note": "This is one small glass. Its step scatters from glass to glass by 0.6 to 1.2 V, depending on the layer, so only the mean of many is a prediction. A state's shares are as the DFT code divides it among the atoms, and another division would give other shares.", "zero_of_the_shifts": "The blank only adds HfO₂ to HfO₂, which should shift nothing, yet its vacuum step lies 0.26 ± 0.05 V from that of the stack with no layer, for an unknown cause. So the zero of these shifts is unsure by about that much, and those from the blank were mostly more negative than the measured ones.", "threshold_shift_of_all_cells_V": {"mean": -0.548, "standard_error": 0.073, "cells": 128, "mean_from_the_stack_with_no_layer": -0.284}, "r2SCAN": {"vacuum_step_hafnia_less_silica_eV": -0.79, "slab_gap_eV": 4.077, "highest_filled_state_shares": {"O": 0.97, "Si": 0.0, "Hf": 0.03, "Lu": 0.0, "Ba": 0.0}, "lowest_empty_state_shares": {"O": 0.58, "Si": 0.03, "Hf": 0.18, "Lu": 0.17, "Ba": 0.04}, "threshold_shift_V": -0.486, "largest_force_left_eV_per_angstrom": 0.054, "dopants": {"Ba": {"effective_coordination_number": 4.77, "oxygen_bond_angstrom": 2.669, "share_of_its_oxygens_on_Si": 0.33, "share_of_its_oxygens_on_Hf": 0.56}, "Lu": {"effective_coordination_number": 5.6, "oxygen_bond_angstrom": 2.239, "share_of_its_oxygens_on_Si": 0.36, "share_of_its_oxygens_on_Hf": 0.64}}, "Si_O_Si_bridges": 44, "oxygens_on_one_Si": 9, "O_O_bonds": 0}, "structure_from_the_learned_potentials": {"cell_angstrom": [10.5, 10.5, 29.0], "elements": "O O O O O O Si O Si Si Si O O O O O Si Si Si O O O O O O Si Si Si O O O Si O O O O Si O O O O Si O O O O Si Si O O Si Si O O Si O O O O O Si Si Si Si O O O Si O O O Si O O Hf O O Hf Hf Hf O O O Hf O O O O Hf O O O Hf O O Hf O O O O Hf O Hf O O Hf O O O O O O Hf Hf Hf O Hf Hf O O O Hf Hf O Hf O O O Hf O Hf O O O O O O O O Hf Hf O O Hf Lu Lu O O O Ba O O Lu Lu Lu O O Ba O O O Lu O", "tags": "0100011001001011101011011001110111101000011011110111000011000001101010102222111211211221221221212221112212222111221111111222111212112121212222111111111111111111111", "positions_angstrom": [[2.609, 7.785, 8.101], [5.528, 4.87, 12.285], [5.663, 5.964, 8.318], [4.306, 8.141, 6.152], [8.296, 1.01, 5.989], [7.884, 8.736, 10.906], [8.988, 3.472, 11.129], [8.242, 5.737, 7.312], [5.286, 4.387, 8.251], [7.561, 6.102, 13.803], [10.488, 8.053, 6.266], [6.395, 3.799, 7.242], [1.619, 5.518, 12.311], [2.153, 3.563, 5.532], [5.198, 3.839, 9.739], [1.222, 9.68, 9.352], [2.293, 4.007, 12.637], [8.825, 5.439, 5.826], [1.297, 8.091, 8.965], [3.838, 4.085, 7.589], [4.183, 1.273, 9.72], [0.982, 4.73, 9.885], [0.274, 1.742, 5.822], [7.434, 3.656, 10.929], [5.969, 9.483, 12.781], [6.728, 1.001, 6.319], [0.624, 3.317, 6.066], [9.599, 0.794, 12.271], [7.831, 6.598, 9.599], [9.229, 2.4, 12.355], [6.477, 1.127, 7.947], [5.454, 0.447, 9.057], [9.893, 7.067, 11.294], [6.373, 0.169, 10.374], [5.251, 2.398, 11.866], [6.797, 8.0, 7.336], [0.556, 3.359, 9.162], [1.538, 8.068, 5.748], [9.853, 0.628, 8.017], [2.889, 5.972, 6.077], [6.051, 10.086, 5.895], [0.596, 5.879, 10.999], [1.241, 1.88, 9.382], [4.785, 4.361, 5.172], [9.953, 0.452, 10.725], [2.808, 3.238, 11.261], [3.769, 1.896, 11.198], [0.31, 0.521, 9.344], [9.567, 6.902, 5.528], [9.538, 3.066, 9.686], [7.015, 9.878, 11.619], [8.303, 7.197, 11.011], [9.976, 4.324, 5.497], [4.895, 9.647, 8.217], [7.15, 6.618, 8.13], [6.222, 2.207, 5.335], [1.099, 3.21, 13.432], [1.467, 7.153, 10.269], [7.487, 4.775, 5.063], [0.604, 3.731, 7.621], [3.409, 4.463, 6.055], [5.507, 8.925, 6.898], [6.265, 3.812, 5.621], [5.872, 3.794, 11.184], [3.216, 0.882, 12.305], [0.049, 7.833, 7.918], [0.426, 1.716, 16.301], [2.859, 7.511, 6.517], [7.498, 6.616, 12.272], [9.984, 9.557, 5.917], [8.165, 0.074, 12.588], [9.77, 0.587, 6.41], [8.829, 3.57, 21.923], [1.836, 8.821, 21.93], [7.08, 10.235, 22.408], [3.58, 1.175, 23.937], [5.777, 9.996, 15.471], [5.472, 3.772, 14.021], [1.847, 1.013, 19.701], [5.331, 2.322, 23.511], [8.515, 0.003, 15.619], [3.707, 1.845, 15.639], [3.585, 8.866, 23.888], [10.185, 10.074, 17.034], [2.804, 10.002, 14.622], [1.833, 6.099, 22.12], [7.082, 6.426, 23.932], [1.299, 2.767, 19.137], [7.081, 4.985, 22.407], [1.832, 3.571, 21.926], [6.188, 1.947, 14.584], [5.334, 3.568, 21.924], [3.581, 10.234, 22.411], [7.048, 5.165, 20.279], [8.831, 8.819, 21.926], [7.291, 4.021, 18.572], [0.083, 6.426, 23.934], [5.33, 0.848, 22.122], [7.082, 1.176, 23.933], [8.53, 0.508, 18.11], [4.304, 3.131, 17.003], [5.288, 4.87, 18.371], [8.83, 2.323, 23.508], [3.583, 3.617, 23.882], [7.806, 5.546, 17.389], [1.834, 7.57, 23.512], [1.832, 0.849, 22.122], [0.081, 1.177, 23.935], [3.583, 6.424, 23.933], [10.496, 0.494, 20.324], [2.509, 4.065, 17.192], [3.632, 0.054, 20.278], [0.082, 10.236, 22.411], [3.582, 4.985, 22.406], [0.394, 3.404, 17.457], [9.15, 3.102, 18.626], [5.385, 1.006, 19.739], [6.901, 0.962, 16.309], [3.674, 6.939, 17.494], [6.412, 2.695, 17.255], [4.026, 2.001, 18.669], [5.332, 7.571, 23.508], [1.832, 2.322, 23.51], [0.081, 8.867, 23.886], [5.373, 6.162, 19.948], [7.331, 8.186, 16.69], [6.89, 2.388, 19.914], [8.831, 0.846, 22.12], [2.553, 5.642, 18.402], [5.33, 8.82, 21.923], [7.491, 9.055, 18.543], [9.404, 8.551, 18.245], [5.332, 6.097, 22.118], [0.614, 5.753, 18.189], [7.079, 8.868, 23.883], [7.224, 10.359, 20.272], [7.082, 3.619, 23.884], [6.062, 7.683, 18.954], [0.079, 3.618, 23.881], [0.081, 4.986, 22.408], [8.832, 7.571, 23.511], [8.832, 6.098, 22.12], [1.416, 10.417, 18.095], [8.726, 1.438, 19.912], [1.735, 1.416, 14.57], [9.625, 6.698, 16.816], [6.396, 6.865, 14.617], [7.549, 4.473, 13.971], [0.178, 8.523, 15.918], [3.599, 9.505, 17.07], [3.491, 3.936, 13.69], [3.469, 5.544, 20.215], [9.78, 4.285, 13.984], [5.895, 6.437, 16.754], [7.352, 8.9, 14.656], [9.032, 6.551, 14.402], [10.231, 4.613, 15.972], [1.152, 8.422, 13.466], [5.143, 4.601, 15.757], [0.213, 0.359, 13.323], [9.77, 4.748, 11.738], [4.651, 0.388, 13.868], [5.953, 0.009, 18.026]]}, "structure_after_r2SCAN": {"cell_angstrom": [10.5, 10.5, 29.0], "elements": "O O O O O O Si O Si Si Si O O O O O Si Si Si O O O O O O Si Si Si O O O Si O O O O Si O O O O Si O O O O Si Si O O Si Si O O Si O O O O O Si Si Si Si O O O Si O O O Si O O Hf O O Hf Hf Hf O O O Hf O O O O Hf O O O Hf O O Hf O O O O Hf O Hf O O Hf O O O O O O Hf Hf Hf O Hf Hf O O O Hf Hf O Hf O O O Hf O Hf O O O O O O O O Hf Hf O O Hf Lu Lu O O O Ba O O Lu Lu Lu O O Ba O O O Lu O", "tags": "0100011001001011101011011001110111101000011011110111000011000001101010102222111211211221221221212221112212222111221111111222111212112121212222111111111111111111111", "positions_angstrom": [[2.609, 7.785, 8.101], [5.576, 4.85, 12.25], [5.663, 5.964, 8.318], [4.306, 8.141, 6.152], [8.296, 1.01, 5.989], [7.862, 8.744, 10.837], [8.959, 3.436, 11.081], [8.242, 5.737, 7.312], [5.286, 4.387, 8.251], [7.517, 5.987, 13.735], [10.488, 8.053, 6.266], [6.395, 3.799, 7.242], [1.536, 5.499, 12.304], [2.153, 3.563, 5.532], [5.175, 3.826, 9.724], [1.235, 9.682, 9.336], [2.271, 4.01, 12.618], [8.825, 5.439, 5.826], [1.295, 8.091, 8.964], [3.838, 4.085, 7.589], [4.15, 1.29, 9.667], [0.956, 4.731, 9.87], [0.274, 1.742, 5.822], [7.397, 3.503, 10.892], [5.924, 9.42, 12.699], [6.728, 1.001, 6.319], [0.624, 3.317, 6.066], [9.56, 0.754, 12.223], [7.826, 6.568, 9.596], [9.27, 2.377, 12.307], [6.477, 1.127, 7.947], [5.43, 0.462, 9.038], [9.869, 7.075, 11.282], [6.337, 0.194, 10.353], [5.168, 2.385, 11.849], [6.797, 8.0, 7.336], [0.545, 3.353, 9.156], [1.538, 8.068, 5.748], [9.853, 0.628, 8.017], [2.889, 5.972, 6.077], [6.051, 10.086, 5.895], [0.551, 5.873, 10.979], [1.232, 1.876, 9.39], [4.785, 4.361, 5.172], [9.917, 0.421, 10.682], [2.759, 3.237, 11.237], [3.702, 1.886, 11.149], [0.311, 0.512, 9.335], [9.567, 6.902, 5.528], [9.516, 3.059, 9.634], [6.978, 9.868, 11.568], [8.283, 7.211, 10.991], [9.976, 4.324, 5.497], [4.895, 9.647, 8.217], [7.15, 6.618, 8.13], [6.222, 2.207, 5.335], [1.117, 3.17, 13.423], [1.441, 7.145, 10.262], [7.487, 4.775, 5.063], [0.604, 3.731, 7.621], [3.409, 4.463, 6.055], [5.507, 8.925, 6.898], [6.265, 3.812, 5.621], [5.85, 3.75, 11.163], [3.145, 0.841, 12.217], [0.049, 7.833, 7.918], [0.295, 1.59, 16.238], [2.859, 7.511, 6.517], [7.479, 6.661, 12.262], [9.984, 9.557, 5.917], [8.105, 0.088, 12.525], [9.77, 0.587, 6.41], [8.644, 3.21, 21.788], [1.651, 8.461, 21.795], [6.894, 9.874, 22.274], [3.394, 0.815, 23.802], [5.662, 9.879, 15.372], [5.442, 3.691, 13.971], [1.671, 0.766, 19.621], [5.146, 1.962, 23.376], [8.408, -0.139, 15.512], [3.622, 1.83, 15.473], [3.4, 8.506, 23.754], [10.044, 9.918, 16.938], [2.72, 9.935, 14.562], [1.648, 5.739, 21.986], [6.897, 6.065, 23.798], [1.162, 2.522, 19.049], [6.896, 4.624, 22.272], [1.647, 3.211, 21.791], [6.122, 1.838, 14.502], [5.149, 3.208, 21.79], [3.396, 9.874, 22.277], [6.875, 4.953, 20.179], [8.646, 8.459, 21.792], [7.169, 3.848, 18.472], [-0.102, 6.065, 23.8], [5.145, 0.487, 21.988], [6.897, 0.816, 23.798], [8.385, 0.35, 18.01], [4.187, 3.03, 16.937], [5.158, 4.708, 18.28], [8.645, 1.962, 23.373], [3.398, 3.256, 23.748], [7.698, 5.394, 17.318], [1.648, 7.21, 23.378], [1.647, 0.488, 21.987], [-0.104, 0.816, 23.8], [3.398, 6.063, 23.798], [10.315, 0.233, 20.2], [2.375, 3.925, 17.15], [3.467, -0.197, 20.136], [-0.104, 9.876, 22.276], [3.397, 4.624, 22.272], [0.262, 3.243, 17.418], [9.021, 2.936, 18.568], [5.231, 0.809, 19.65], [6.798, 0.818, 16.234], [3.552, 6.792, 17.38], [6.304, 2.549, 17.156], [3.932, 1.826, 18.551], [5.147, 7.211, 23.374], [1.646, 1.962, 23.376], [-0.104, 8.507, 23.751], [5.218, 5.986, 19.859], [7.208, 8.053, 16.584], [6.746, 2.177, 19.792], [8.646, 0.486, 21.986], [2.4, 5.532, 18.309], [5.145, 8.459, 21.789], [7.354, 8.883, 18.441], [9.274, 8.398, 18.142], [5.147, 5.736, 21.983], [0.466, 5.622, 18.146], [6.894, 8.507, 23.748], [7.053, 10.128, 20.163], [6.896, 3.258, 23.75], [5.954, 7.485, 18.846], [-0.106, 3.258, 23.747], [-0.104, 4.626, 22.273], [8.647, 7.211, 23.377], [8.647, 5.738, 21.986], [1.291, 10.234, 17.975], [8.562, 1.244, 19.842], [1.632, 1.321, 14.532], [9.496, 6.555, 16.736], [6.33, 6.705, 14.551], [7.525, 4.358, 13.886], [0.067, 8.387, 15.822], [3.488, 9.348, 16.997], [3.488, 4.075, 13.626], [3.316, 5.352, 20.098], [9.758, 4.214, 13.933], [5.798, 6.304, 16.694], [7.236, 8.774, 14.549], [8.985, 6.409, 14.361], [10.146, 4.479, 15.929], [1.137, 8.315, 13.429], [5.098, 4.472, 15.714], [0.154, 0.274, 13.271], [9.696, 4.748, 11.671], [4.561, 0.327, 13.8], [5.824, -0.155, 17.926]]}, "run_times": ["melt and quench of 2 cells with the learned potential PET-MAD, 64 runs (163 atoms): 1,997 to 6,034 s each on 4 vCPUs (AMD EPYC, Intel Xeon).", "r²SCAN relaxation, 128 runs (163 atoms): 150 to 2,032 s each on 16 vCPUs (AMD EPYC, Intel Xeon).", "HSE06 single point, 4 runs (163 atoms): 460 to 1,134 s each on 16 vCPUs (AMD EPYC, Intel Xeon)."]}